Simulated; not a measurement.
{"formula": "SrRhSb2", "space_group": "Cmcm", "property": "electric field gradients and quadrupole couplings", "method": {"name": "r²SCAN+rVV10", "program": "dft", "known_error": "In our tests on 74 crystals, 83 quadrupole couplings of various elements lay typically 10% from the measured ones, and within 25% four times in five, though small ones can be far off."}, "notes": ["The gradients are for atoms at rest. Vzz is the tensor's principal value of largest size. A coupling is the size of eQVzz/h, for the isotope's tabulated quadrupole moment Q (Stone, IAEA, INDC(NDS)-0833, 2021). A site's number counts its element's sites in the structure's order.", "Spin–orbit coupling is left out, which can move the gradients at and beside Sb. In our tests it moved some heavy elements' by next to nothing, and Bi's in Bi₂Se₃ by over half."], "caution": "Some of these results are doubtful; see the notes after them.", "values": {"sites": {"Sr": {"Vzz_1e21_V_per_m2": 1.32, "asymmetry": 0.13, "isotope": "87Sr", "quadrupole_coupling_size_MHz": 9.76, "highest_NQR_line_MHz": 1.63}, "Rh": {"Vzz_1e21_V_per_m2": -3.58, "asymmetry": 0.2}, "Sb1": {"Vzz_1e21_V_per_m2": 26.6, "asymmetry": 0.53, "Vzz_axis": "along c", "isotope": "121Sb", "quadrupole_coupling_size_MHz": 349, "highest_NQR_line_MHz": 99.7}, "Sb2": {"Vzz_1e21_V_per_m2": -15.7, "asymmetry": 0.17, "Vzz_axis": "along b", "isotope": "121Sb", "quadrupole_coupling_size_MHz": 206, "highest_NQR_line_MHz": 61.4}}}, "structure": {"cell": {"a": 4.651, "b": 18.318, "c": 4.812}, "sites": [["Sr", "4c", 0, 0.108, 0.25], ["Rh", "4c", 0, 0.3142, 0.25], ["Sb", "4c", 0, 0.4544, 0.25], ["Sb", "4c", 0, 0.7471, 0.25]], "relaxed_in": "r²SCAN+rVV10", "starting_structure": "a calculated one from the Alexandria database"}, "ground_state": {"method": "r²SCAN+rVV10", "program": "dft", "energy_above_hull_meV_per_atom": 44, "magnetic_order": "none"}, "notes_on_the_results": {"notes": ["By Löwdin's projections, Sb1's p orbital along the axis of Vzz holds 0.97 electrons, and the two across it 1.24 each on average; Sb2's p orbital along the axis of Vzz holds 1.25 electrons, and the two across it 1.04 each on average. These counts move charge from anions to cations, so they compare only between sites with like neighbours, and to about 0.03 electron. In our tests such counts followed large changes of a gradient, but not always those of about 10%.", "At Sr and Rh, a coarser mesh of k-points may change the gradient by up to a quarter, or by 0.04 × 10²¹ V/m² where it is small."]}, "run_times": {"this_property": ["r²SCAN+rVV10 single point with electric field gradients, 2 runs (8 atoms): 14 s (1,080 k-points) and 24 s (1,944 k-points) on 16 vCPUs (AMD EPYC).", "r²SCAN+rVV10 single point (8 atoms, 450 k-points): 13 s on 16 vCPUs (AMD EPYC).", "Together these used 14 vCPU-minutes."]}}